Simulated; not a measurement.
{"formula": "CaLaAl3O7", "space_group": "Cmm2", "property": "Pockels effect", "method": {"name": "r²SCAN perturbation theory for χ⁽²⁾, the Raman tensors, the Born charges and the vibrations at Γ, in a clamped cell at 0 K and at low optical frequency", "program": "The DFT code, with our own scripts for combining those by Veithen, Gonze and Ghosez's formula", "known_error": "In our tests on ten bulk crystals with gaps over 1.5 eV in r²SCAN, a main entry was typically 16% from the measured one and 0.6 to 1.3 times it, but three or four times off against films of AlN and GaN, and other entries were rougher."}, "notes": ["r is in Voigt's notation, with x, y and z along a, b and c. Symmetry gives the entries that aren't listed, and all change sign in the inverted crystal.", "Each largest value is over all polarisations of the light and directions of the field. The field's sense, which isn't given, is the one that makes r positive, and its parts' signs follow that.", "A field E changes the refractive index n by −n³rE/2.", "The remaining notes are on the crystal's structure and ground state.", "The gap in r²SCAN is typically 20 to 30% too narrow, by our tests."], "structure": {"cell": {"a": 10.894, "b": 11.169, "c": 5.151}, "sites": [["Ca", "4d", 0.1588, 0, 0], ["La", "4e", 0, 0.3353, 0.0237], ["Al", "4c", 0.25, 0.25, 0.5251], ["Al", "4d", 0.3523, 0, 0.5559], ["Al", "4e", 0, 0.1396, 0.4767], ["O", "2a", 0, 0, 0.3288], ["O", "2b", 0, 0.5, 0.6917], ["O", "4d", 0.3586, 0, 0.2191], ["O", "4e", 0, 0.1406, 0.813], ["O", "8f", 0.1238, 0.2151, 0.3284], ["O", "8f", 0.2126, 0.3755, 0.7154]], "relaxed_in": "r²SCAN", "starting_structure": "a calculated one from the Alexandria database"}, "values": {"largest_r_pm_per_V": 0.49, "largest_n3r_pm_per_V": 2.68, "largest_n3r_over_the_permittivity_along_the_field_pm_per_V": 0.23, "of_the_largest_r": {"light_polarised": "at θ = 45° from z and φ = 0° from x", "field": "along a", "electrons_part_pm_per_V": 0.07, "ions_part_pm_per_V": 0.42, "clamped_permittivity_along_the_field": 11.7, "vibrations_that_give_most": [{"frequency_cm-1": 133, "part_pm_per_V": -0.31, "kinetic_energy": "52% on La, 27% on O and 18% on Al"}, {"frequency_cm-1": 166, "part_pm_per_V": 0.26, "kinetic_energy": "48% on Ca, 32% on O and 19% on Al"}, {"frequency_cm-1": 250, "part_pm_per_V": 0.19, "kinetic_energy": "67% on O and 25% on Ca"}]}, "r_pm_per_V": {"r51": -0.49, "r42": 0.36, "r23": 0.18, "r33": 0.07, "r13": -0.06}, "electrons_parts_pm_per_V": {"r51": -0.07, "r42": 0.08, "r23": 0.08, "r33": -0.04, "r13": -0.07}, "ions_parts_pm_per_V": {"r51": -0.42, "r42": 0.28, "r23": 0.1, "r33": 0.11, "r13": 0.01}, "refractive_indices_for_light_polarised": {"along a": 1.753, "along b": 1.791, "along c": 1.767}}, "ground_state": {"method": "r²SCAN", "program": "dft", "energy_above_hull_meV_per_atom": 13, "magnetic_order": "none"}, "notes_on_the_results": {"notes": ["The electrons' response keeps r²SCAN's own gap, which is about 5.1 eV on its k-mesh, though a mesh can miss the band edges. The cell is clamped, as above its acoustic resonances, so the part that a piezoelectric strain adds is left out.", "The product n³r is largest for about the same light and field as r.", "The ratio of n³r to the clamped permittivity along the field is largest for about the same light and field as r."]}, "run_times": {"this_property": ["r²SCAN DFPT Raman tensors and χ⁽²⁾ with their ground state (24 atoms, 12 k-points, 36-point k-mesh for the density and further k-points of its own for the field's response): 37 s on 16 vCPUs (AMD EPYC).", "r²SCAN DFPT Γ-point phonons, permittivity and Born charges with their ground state (24 atoms, 32 k-points, further k-points of its own for the field's response): 1.9 min on 16 vCPUs (Intel Xeon).", "Together these used 41 vCPU-minutes."]}}